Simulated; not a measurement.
{"formula": "CeZrGe2O8", "space_group": "I-4m2", "property": "effective masses", "method": {"name": "r²SCAN without spin–orbit coupling or phonons, as the bare bands' conductivity masses, averaged over each edge's carriers at 300 K", "program": "The DFT code and BoltzTraP2 26.3.1"}, "notes": ["A carrier's mass is the harmonic mean over directions.", "The distance to the next band is the least at one k-point, among the states within 0.1 eV of the edge.", "Values are capped at 50 mₑ. A heavier mass is only rough, and the interpolation's noise can make it far too light.", "Coordinates of k are in the reciprocal axes of the conventional cell.", "The remaining notes are on the crystal's structure and ground state.", "The gap in r²SCAN is typically 20 to 30% too narrow, by our tests."], "caution": "Some of these results are doubtful; see the notes after them.", "values": {"electron_mass_mₑ": "over 50", "electron_masses_by_direction_mₑ": {"in the ab plane": "over 50", "along c": "over 50"}, "electron_density_of_states_mass_mₑ": "over 50", "conduction_bottom_at": "zone-boundary point k = (0.5, 0.5, 0.5)", "distance_to_the_next_conduction_band_eV": 0.0, "hole_mass_mₑ": 1.7, "hole_masses_by_direction_mₑ": {"in the ab plane": 1.2, "along c": 15}, "hole_density_of_states_mass_mₑ": 9.9, "effective_density_of_valence_states_at_300_K_per_cm3": 7.8e+20, "valence_top_at": "zone-boundary point k = (0.5, 0, 0.5)", "distance_to_the_next_valence_band_eV": 0.0}, "structure": {"cell": {"a": 6.901, "c": 6.37}, "sites": [["Ce", "2a", 0, 0, 0], ["Zr", "2c", 0, 0.5, 0.25], ["Ge", "2b", 0, 0, 0.5], ["Ge", "2d", 0, 0.5, 0.75], ["O", "8i", 0.1933, 0, 0.679], ["O", "8i", 0.3208, 0, 0.0568]], "relaxed_in": "r²SCAN", "starting_structure": "a calculated one from the Alexandria database"}, "ground_state": {"method": "r²SCAN", "program": "dft", "energy_above_hull_meV_per_atom": 53, "magnetic_order": "none"}, "notes_on_the_results": {"notes": ["The conduction band comes within 0.02 eV of its bottom at the zone-boundary point k = (0.5, 0, 0.5) too.", "Electrons, whose edge lies at the zone-boundary point k = (0.5, 0.5, 0.5): 170 mₑ in the ab plane and 100 along c, with a harmonic mean of 140. Their band comes within 0.02 eV of that edge at the zone-boundary point k = (0.5, 0, 0.5), where the gap counts as direct. Their density-of-states mass, with all bands and valleys, is 61 mₑ. At the edge's own wavevector, the next band lies 0.05 eV higher. Among the states within 0.1 eV of the edge, that vertical distance falls to zero.", "The conduction band may be cerium's 4f, which r²SCAN misplaces."], "on_the_method": {"known_error": "We have no test on bands as narrow as its electrons', whose masses depend strongly on the functional, and whose real carriers often hop as small polarons."}}, "run_times": {"this_property": ["r²SCAN single point with band energies (12 atoms, 4×4×4 k-mesh, bands at 40 k-points): 13 s on 4 vCPUs (Intel Xeon).", "r²SCAN single point with band energies, 5 runs (12 atoms, 4×4×4 k-mesh): from 13 s (bands at 253 k-points) to 28 s (bands at 320 k-points) on 16 vCPUs (Intel Xeon), summing to 1.8 min.", "BoltzTraP2, band interpolation and Boltzmann transport (12 atoms, 12 bands, 744 irreducible k-points): 28 s on 4 vCPUs (Intel Xeon).", "Together these used 31 vCPU-minutes."]}}